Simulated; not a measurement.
{"formula": "Co2Pd2Pt5", "space_group": "P-1", "property": "electric field gradients and quadrupole couplings", "method": {"name": "r²SCAN", "program": "our DFT code", "known_error": "These runs use our DFT code's usual PAW data, as the ground state did."}, "notes": ["The gradients are for atoms at rest. Vzz is the tensor's principal value of largest size. A coupling is the size of eQVzz/h, for the isotope's tabulated quadrupole moment Q (Stone, IAEA, INDC(NDS)-0833, 2021). A site's number counts its element's sites in the structure's order.", "Spin–orbit coupling is left out, which can move the gradients at and beside Pt. In our tests it moved some heavy elements' by next to nothing, and Bi's in Bi₂Se₃ by over half.", "The gradients are those of the magnetic state, whose order, uneven filling of the orbitals or slight distortion can give a site a gradient or an asymmetry that the structure's symmetry forbids. Where it makes a site's atoms differ, the largest is given. An NQR line leaves out the hyperfine field of that order, which would split it.", "The remaining notes are on the crystal's structure and ground state.", "r²SCAN puts the magnetic metals Cr, Fe and Co too low in energy beside many of their compounds, so one that has been made can seem unstable, most of all where that element is among its competing phases.", "r²SCAN can give a metal moments that are too large, or that the real one lacks, and can choose the wrong order."], "caution": "Some of these results are doubtful; see the notes after them.", "values": {"sites": {"Co": {"Vzz_1e21_V_per_m2": -4.4, "asymmetry": 0.15, "isotope": "59Co", "quadrupole_coupling_size_MHz": 44.7, "highest_NQR_line_MHz": 9.56}, "Pd": {"Vzz_1e21_V_per_m2": 1.16, "asymmetry": 0.42, "isotope": "105Pd", "quadrupole_coupling_size_MHz": 18.6, "highest_NQR_line_MHz": 5.39}, "Pt1": {"Vzz_1e21_V_per_m2": 4.25, "asymmetry": 0.96, "Vzz_axis": "towards a neighbouring Co"}, "Pt2": {"Vzz_1e21_V_per_m2": -2.3, "asymmetry": 0.72, "Vzz_axis": "at 90° to its shortest bond (to Co)"}, "Pt3": {"Vzz_1e21_V_per_m2": 1.75, "asymmetry": 0.77, "Vzz_axis": "at 26° to its shortest bond (to Co)"}}}, "structure": {"cell": {"a": 4.743, "b": 4.743, "c": 7.224, "alpha": 109.45, "beta": 89.59, "gamma": 119.9}, "sites": [["Co", "2i", 0.11, 0.8936, 0.3394], ["Pd", "2i", 0.3292, 0.6653, 0.0013], ["Pt", "1a", 0, 0, 0], ["Pt", "2i", 0.2173, 0.7821, 0.6623], ["Pt", "2i", 0.4541, 0.565, 0.3379]], "relaxed_in": "r²SCAN", "starting_structure": "a calculated one from the Alexandria database"}, "ground_state": {"method": "r²SCAN", "program": "our DFT code", "energy_above_hull_meV_per_atom": 55, "magnetic_order": "ferromagnetic"}, "notes_on_the_results": {"notes": ["By Löwdin's projections in our DFT code, Pt1's d orbitals hold 9.02 electrons, and dxy + dx²−y² − (dxz + dyz)/2 − dz² is −0.04, with z along the axis of Vzz; Pt2's d orbitals hold 9.01 electrons, and dxy + dx²−y² − (dxz + dyz)/2 − dz² is +0.03, with z along the axis of Vzz; Pt3's d orbitals hold 9.01 electrons, and dxy + dx²−y² − (dxz + dyz)/2 − dz² is +0.01, with z along the axis of Vzz. These counts move charge from anions to cations, so they compare only between sites with like neighbours, and to about 0.03 electron. A positive imbalance makes Vzz more positive, but uneven p orbitals, which aren't counted, often outweigh it.", "The gradient at Pd, Pt1, Pt2 and Pt3 is what is left of large parts that cancel. In our repeats of gradients over 0.3 × 10²¹ V/m² that passed our other checks, our DFT code's and VASP's sizes differed by over a quarter at 3 of 36 sites of Pd.", "At Co and Pd, a coarser mesh of k-points may change the gradient by up to a quarter, or by 0.04 × 10²¹ V/m² where it is small.", "We haven't compared a gradient at Pt1, Pt2 and Pt3 with measurement, so the known error doesn't cover it.", "Where the asymmetry is near 1, Vzz's sign and axis say little."]}, "run_times": {"this_property": ["Our DFT code, r²SCAN single point with electric field gradients (9 atoms, 3,240 k-points, spin-polarised): 5.6 min on 60 vCPUs (Intel Xeon).", "Our DFT code, r²SCAN single point with electric field gradients on a coarser k-mesh as a check (9 atoms, 1,568 k-points, spin-polarised): 5.2 min on 16 vCPUs (Intel Xeon).", "Our DFT code, r²SCAN single point, with its SCF unconverged (9 atoms, 792 k-points, spin-polarised): 9.5 min on 16 vCPUs (Intel Xeon).", "Our DFT code, r²SCAN single point (9 atoms, 792 k-points, spin-polarised): 12 min on 32 vCPUs (Intel Xeon).", "Together these used 16 vCPU-hours."]}}